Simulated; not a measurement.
{"formula": "CaIr2B2", "space_group": "Fddd", "property": "orbital make-up of the electronic states", "method": {"name": "r²SCAN, with Löwdin's projections of the states", "program": "our DFT code", "known_error": "In our tests on 61 crystals, our DFT code and VASP agreed within 0.05 eV on a centre and 1 point on a share nine times in ten, but another choice of orbitals often changes a share by 10 to 60% of itself, and typically moves a centre by 0.1 eV, or by 0.3 for an early metal's d and 0.7 for a metal's p."}, "notes": ["Our DFT code projects the states on free atoms' orbitals, made orthogonal by Löwdin's method, and our own script averages over energy, so counts and shares are approximate.", "A shell's centre is the mean energy of the middle 80% of its filled states, over all its element's atoms, and its marks are the means around their 10% and 90% points. Its count includes its share of the bonds, so a formally empty shell has one too.", "Energies are from the Fermi level, and states are counted down to −12 eV, or −17 for B 2p. A shell may have gaps between its marks, so its centre is a mean and needn't be a level. Weight in a distant band can pull a mark far out, and the centre too.", "Densities of states are of both spins, and are converged to about 5%, except beside narrow peaks and in dips. Those at the Fermi level are averaged over about 0.1 eV, so beside a steep edge they take in its tail.", "The rest of the states lies in shells that aren't named, such as most elements' outer s, or in no orbital, as between the atoms. Most metals' empty p shells aren't projected on, so their neighbours' counts and shares take in part of that weight.", "The empty d shell of Ca is projected on for the shares, and not for the counts.", "The d shell of Ca is wide enough to take in part of the neighbours' states, so its weight at the Fermi level can be too high.", "These states are calculated without spin–orbit coupling, which would split Ir 5d."], "values": {"filled_shells": {"Ir 5d": {"electrons_per_atom": 8.0, "centre_eV": -3.84, "lower_mark_eV": -7.0, "upper_mark_eV": -1.7}, "B 2p": {"electrons_per_atom": 2.6, "centre_eV": -4.32, "lower_mark_eV": -6.8, "upper_mark_eV": -1.4}}, "states_at_the_fermi_level_per_eV_per_atom": 0.14, "mean_states_per_eV_per_atom_in_ranges_from_the_fermi_level": {"−1.5 to 0 eV": 0.25, "−0.3 to 0 eV": 0.17, "0 to 0.3 eV": 0.13, "0 to 1.5 eV": 0.26}, "shares_at_the_fermi_level_percent": {"Ir 5d": 40, "B 2p": 30, "Ca 3d": 15, "the rest": 15}, "states_at_the_fermi_level_per_eV_per_atom_of_its_element": {"Ca 3d": 0.11, "Ir 5d": 0.15, "B 2p": 0.11}}, "structure": {"origin_choice": 2, "cell": {"a": 5.949, "b": 9.243, "c": 10.654}, "sites": [["Ca", "8a", 0.125, 0.125, 0.125], ["Ir", "16g", 0.125, 0.125, 0.4947], ["B", "16f", 0.125, 0.4473, 0.125]], "relaxed_in": "r²SCAN", "starting_structure": "a measured one from the Crystallography Open Database"}, "ground_state": {"method": "r²SCAN", "program": "our DFT code", "energy_above_hull_meV_per_atom": 0, "magnetic_order": "none"}, "notes_on_the_results": {"notes": ["Within 1.5 eV of the Fermi level the density of states, per eV and atom and averaged over about 0.1 eV, is highest (0.52) at the lower end of that range. Within 1.5 eV of the Fermi level it is lowest (0.12) at +0.20 eV."]}, "run_times": {"this_property": ["Our DFT code, r²SCAN single point with density of states, 2 runs (10 atoms, 8×8×8 k-mesh, 15×15×15 k-mesh for the density of states): 14 to 33 s each on 16 vCPUs.", "Of these, the runs added for the analysis of the shells used 8.8 vCPU-minutes.", "Of these, the runs added for the analysis of the Fermi level used 3.7 vCPU-minutes."]}}